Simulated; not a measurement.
{"film": "amorphous Ga–Zn oxide (Ga:Zn = 1:1)", "defect": "one H in an oxygen vacancy", "method": "Plane-wave PAW DFT in VASP 6.6.1, with the potentials In_d, Ga_d_GW, Zn, O and H, at 450 eV, in a periodic amorphous cell of about 72 metal atoms, made self-consistent at the one k-point (¼, ¼, ¼). Each run begins with a rough one in PBEsol, which in a charged cell gives a BRMIX warning, as it starts from neutral atoms. Every run is a single point at a structure that r²SCAN relaxed in our DFT code, in a cell that a learned potential had quenched. A defect's structure is a minimum from a search about one site. It needn't be the lowest there, nor its charge the stable one. The cell has one defect for about 100 O, and a uniform background cancels any charge. Its O are matched to the perfect film's by the least movement, which also names any vacant site, and a distance from the defect is from the nearest of that site and its H. r²SCAN and LAK are meta-GGAs, and HSE06 is a screened hybrid. A quadrupole coupling, as NMR sees it, is C_Q = eQV_zz/h, where V_zz is the largest principal value in size of the electric field gradient at the nucleus, with the atoms at rest and no spin. η is that tensor's asymmetry, from 0 to 1, and near 1 the sign of C_Q means little. Q is 2.85783 for ²H, −25.58 for ¹⁷O, 772 for ¹¹⁵In, 107 for ⁷¹Ga and 122 for ⁶⁷Zn, in mb (Pyykkö, Mol. Phys. 116, 1328, 2018), the last good to 8%. The cores are frozen, so their polarisation is left out. The atoms described are any H, any hydroxyl's O, the nearest metal to any H on metal and, where electrons are trapped, the nearby metal or pair of metals whose spheres gain most s electrons in r²SCAN. Beside an H, those must also match the metals that hold the electrons in our DFT code. If that leaves no O or no metal, the most changed one is added, which is that within 4 Å whose 1s level the defect moves most, up or down. In, Ga and Zn count as bonded to O within 2.65, 2.35 and 2.5 Å, and to H within 2.45, 2.2 and 2.25, and H to O within 1.3.", "film's_making": "The film is modelled by 8 cubic, periodic and stoichiometric cells of 162 atoms, with no surface and no hydrogen of their own. A learned potential cooled each from a melt, at 10 K/ps from 1,900 to 700 K, at no pressure. r²SCAN relaxed the cells to zero pressure, though a cube keeps a shear stress of about 1 GPa, and aged them: it put a vacancy (neutral, and +2) or a proton at each O, or a hydride beside each metal atom, relaxed, undid that and relaxed again, and kept any form that was over 0.04 eV lower with no O–O or metal–metal bond. A wider search can still find lower ones. A sputtered or ALD film isn't made so, and its structure may differ.", "known_errors": "Against PySCF's r²SCAN with all electrons in 11 small molecules, the gradients at In, Ga and Zn were on average 10 to 12% too small with the usual potentials, and 2 to 4% with semicore ones, which free the next s and p shells. With either they were about 4% too small at O, and 3% too large at H. In four cells of amorphous InGaZnO₄, semicore potentials raised In's by 10%, Ga's by 9% and Zn's by 4%. No value here is corrected for that. In five defects' cells with the usual potentials, a cutoff of 600 eV or four k-points moved an element's in r²SCAN by under 1% on average. No larger cell was tried, and no second code has repeated a film.", "lab_check": "Against seven measured couplings of Zn, Ga and O in crystalline oxides and hydroxides, r²SCAN's median miss was 20%, which misses our bar of 15%, LAK's 20% and HSE06's 18%. r²SCAN's were 20 to 26% too small at three Ga, 43% at the one Zn, and up to 17% too large at three O. With semicore potentials, which we tried afterwards, its median miss was 18%. We found none at In or H, or in a film.", "series": "Quadrupole couplings: single H atoms in oxygen vacancies in amorphous Ga–Zn oxide (Ga:Zn = 1:1)", "cell": {"name": "cell 1, site 151", "atoms_with_no_defect": "Ga36 Zn36 O90", "side_Å": 12.61, "film's_density_g/cm³": 5.17}, "charge": "−1", "hydrogen_is": "H on metal", "metals_about_the_vacant_site_in_the_perfect_film": "Ga2Zn2", "atoms_within_4_Å_of_the_defect_or_described_below,_by_their_numbers_in_this_cell,_xyz_in_Å": "the vacant site: 1.34 0.67 -1.09; H 161: 0.00 0.00 0.00; Ga 15: 1.10 -0.74 -1.51; Ga 29: 0.50 1.79 -1.86; Zn 45: 0.23 1.36 0.90; Zn 56: 2.93 1.20 -1.98; O 132: 2.23 -1.53 -0.24; O 77: 0.01 2.80 -0.42; O 119: -0.42 -1.76 -1.99; O 151: 1.34 -0.74 2.29; O 130: 2.30 1.74 1.34; O 134: -2.83 0.40 0.11; O 145: 1.68 2.80 -3.00; O 107: -1.04 1.14 -2.63; Zn 59: 2.90 -0.27 1.17; O 157: -0.57 1.33 2.67; O 113: 1.83 -1.68 -3.05; Zn 50: -0.05 -2.04 2.39; Ga 27: -2.56 0.60 -1.74; O 106: 4.13 2.24 -0.99; O 76: 3.89 0.21 -3.32; Zn 41: -3.23 -1.30 0.91; Zn 36: 3.47 3.21 0.46; O 125: -1.98 -2.14 2.28; Ga 24: 0.74 0.31 3.65; Ga 31: 1.94 -3.21 0.46; O 127: 0.26 -3.62 1.21; Zn 60: 1.79 1.90 -4.70; Zn 39: -2.19 -2.54 -2.01", "about_this_form": ["A wider search in r²SCAN has since found a lower form at this site and charge.", "Its H is bonded as at charge +1, and metals nearby trap the two further electrons. Except in Ga-rich films with no In, such forms nearly always lie over their site's form at +1 in HSE06, even with the Fermi level at the conduction edge."], "nuclei": [{"nucleus": "²H of atom 161", "is": "an H on metal", "neighbours_(and_how_many_O_each_metal_has)": "Zn at 1.64 Å (3 O), Ga at 2.01 Å (3 O); nearest O at 2.69 and 2.72 Å", "C_Q_MHz": {"r²SCAN": 0.055, "LAK": 0.057, "HSE06": 0.057}, "η": {"r²SCAN": 0.16, "LAK": 0.15, "HSE06": 0.18}}, {"nucleus": "¹⁷O of atom 113", "is": "the most changed O within 4 Å", "neighbours_(and_how_many_O_each_metal_has)": "Ga at 1.80 Å (4 O), Ga at 1.89 Å (5 O), Ga at 1.94 Å (3 O)", "from_the_defect_Å": 3.1, "in_the_perfect_film": "Ga at 1.81 Å (4 O), Ga at 1.85 Å (4 O), Ga at 1.93 Å (5 O)", "moved_from_there_Å": 0.11, "in_the_perfect_film_in_r²SCAN": {"C_Q_MHz": 5.28, "η": 0.35}, "C_Q_MHz": {"r²SCAN": 5.19, "LAK": 4.81, "HSE06": 5.39}, "η": {"r²SCAN": 0.44, "LAK": 0.46, "HSE06": 0.44}}, {"nucleus": "⁶⁷Zn of atom 45", "is": "the nearest metal to an H on metal", "neighbours": "O at 1.95, 1.96 and 2.15 Å; H at 1.64 Å; nearest metal Ga at 2.81 Å", "from_the_defect_Å": 1.64, "in_the_perfect_film": "O at 1.92, 1.95, 1.98 and 2.46 Å; nearest metal Ga at 2.88 Å", "moved_from_there_Å": 0.42, "in_the_perfect_film_in_r²SCAN": {"C_Q_MHz": 35.8, "η": 0.25}, "C_Q_MHz": {"r²SCAN": 21.7, "LAK": 22.1, "HSE06": 22.4}, "η": {"r²SCAN": 0.11, "LAK": 0.12, "HSE06": 0.12}}, {"nucleus": "⁶⁷Zn of atom 56", "is": "a metal with a share of the trapped electrons", "neighbours": "O at 1.87, 1.91 and 2.28 Å; nearest metal Ga at 2.51 Å", "from_the_defect_Å": 1.9, "in_the_perfect_film": "O at 1.84, 1.92, 2.03 and 2.18 Å; nearest metal Zn at 2.84 Å", "moved_from_there_Å": 0.2, "s_electrons_gained_in_r²SCAN": 0.05, "in_the_perfect_film_in_r²SCAN": {"C_Q_MHz": 30.2, "η": 0.74}, "C_Q_MHz": {"r²SCAN": 33.3, "LAK": 34.2, "HSE06": 34.4}, "η": {"r²SCAN": 0.44, "LAK": 0.41, "HSE06": 0.44}}, {"nucleus": "⁷¹Ga of atom 29", "is": "a metal with a share of the trapped electrons", "neighbours": "O at 1.83, 1.85 and 1.92 Å; nearest metal Zn at 2.51 Å", "from_the_defect_Å": 1.6, "in_the_perfect_film": "O at 1.81, 1.81, 1.89 and 1.89 Å; nearest metal Zn at 2.87 Å", "moved_from_there_Å": 0.33, "s_electrons_gained_in_r²SCAN": 0.05, "in_the_perfect_film_in_r²SCAN": {"C_Q_MHz": 18.9, "η": 0.45}, "C_Q_MHz": {"r²SCAN": 19.3, "LAK": 19.1, "HSE06": 19.5}, "η": {"r²SCAN": 0.45, "LAK": 0.5, "HSE06": 0.49}}], "other_atoms_within_4_Å": {"columns": "the atom (and its neighbours), its distance from the defect in Å, C_Q in MHz in the perfect film in r²SCAN, the same here in r²SCAN, LAK and HSE06, and η here in r²SCAN", "rows": ["Ga 15 (3 O and 1 H, was 4 O) 1.49 -16.4 8.9 9.7 9.7 0.88", "O 132 (Ga2Zn) 2.53 4.92 5.60 5.25 5.76 0.60", "O 77 (GaZn2) 2.60 4.80 5.11 4.78 5.30 0.54", "O 119 (Ga2Zn) 2.69 5.17 4.85 4.53 5.08 0.73", "O 151 (GaZn2) 2.76 4.06 5.50 5.30 5.60 0.21", "O 130 (GaZn3) 2.82 -2.12 -2.94 -2.82 -3.09 0.46", "O 134 (Ga2Zn) 2.86 4.23 4.59 4.28 4.75 0.27", "O 145 (GaZn3) 2.88 3.68 3.84 3.67 3.94 0.48", "O 107 (Ga2Zn) 2.88 4.86 5.56 5.25 5.73 0.58", "Zn 59 (4 O) 2.90 29.1 23.1 23.5 23.2 0.80", "O 157 (Ga2Zn) 3.04 5.25 5.16 4.81 5.35 0.78", "Zn 50 (4 O) 3.14 20.4 -23.3 -23.6 -24.4 0.91", "Ga 27 (4 O) 3.16 20.5 21.8 21.7 22.5 0.26", "O 106 (Zn3) 3.20 4.12 4.24 3.81 4.49 0.73", "O 76 (GaZn2) 3.42 -4.22 -3.67 -3.50 -3.82 0.72", "Zn 41 (4 O) 3.60 -15.4 -16.2 -16.3 -16.8 0.42", "Zn 36 (4 O) 3.65 -20.3 -21.9 -22.1 -22.9 0.35", "O 125 (GaZn2) 3.70 3.68 3.71 3.40 3.89 0.15", "Ga 24 (4 O) 3.73 23.5 22.3 22.7 23.3 0.19", "Ga 31 (4 O) 3.78 -14.0 -15.4 -15.4 -15.9 0.78", "O 127 (GaZn3) 3.82 -3.63 -3.74 -3.60 -3.85 0.45", "Zn 60 (4 O) 3.84 -19.5 -21.7 -21.9 -22.7 0.60", "Zn 39 (5 O) 3.91 15.8 -13.9 -14.2 -14.4 0.99"]}, "run_times": ["r²SCAN ground state, with core levels and field gradients, in VASP, 2 runs (162 atoms): 534 to 800 s each on 16 vCPUs (AMD EPYC).", "LAK ground state, with core levels and field gradients, in VASP (162 atoms): 518 s on 16 vCPUs (Intel Xeon).", "HSE06 ground state, with core levels and field gradients, in VASP (162 atoms): 3,293 s on 16 vCPUs (AMD EPYC)."]}